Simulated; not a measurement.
{"formula": "SrGe2I6", "space_group": "C2/m", "property": "electric field gradients and quadrupole couplings", "method": {"name": "r²SCAN+rVV10", "program": "dft", "known_error": "In our tests on 74 crystals, 83 quadrupole couplings of various elements lay typically 10% from the measured ones, and within 25% four times in five, though small ones can be far off."}, "notes": ["The gradients are for atoms at rest. Vzz is the tensor's principal value of largest size. A coupling is the size of eQVzz/h, for the isotope's tabulated quadrupole moment Q (Stone, IAEA, INDC(NDS)-0833, 2021). A site's number counts its element's sites in the structure's order.", "Spin–orbit coupling is left out, which can move the gradients at and beside I. In our tests it moved some heavy elements' by next to nothing, and Bi's in Bi₂Se₃ by over half.", "The remaining notes are on the crystal's structure and ground state.", "The gap of a halide in r²SCAN+rVV10 is typically 25 to 35% too narrow, by our tests.", "With spin–orbit coupling a gap in r²SCAN+rVV10 is usually too narrow, so it needn't be nearer the real one than the gap without."], "values": {"sites": {"Sr": {"Vzz_1e21_V_per_m2": -2.1, "asymmetry": 0.68, "isotope": "87Sr", "quadrupole_coupling_size_MHz": 15.5, "highest_NQR_line_MHz": 2.49}, "Ge": {"Vzz_1e21_V_per_m2": -0.78, "asymmetry": 0.44, "isotope": "73Ge", "quadrupole_coupling_size_MHz": 3.71, "highest_NQR_line_MHz": 0.608}, "I1": {"Vzz_1e21_V_per_m2": -3.7, "asymmetry": 0.39, "Vzz_axis": "at 79° to its shortest bond (to Ge)", "isotope": "127I", "quadrupole_coupling_size_MHz": 61.5, "highest_NQR_line_MHz": 17.9}, "I2": {"Vzz_1e21_V_per_m2": -19.6, "asymmetry": 0.27, "Vzz_axis": "towards a neighbouring Sr", "isotope": "127I", "quadrupole_coupling_size_MHz": 326, "highest_NQR_line_MHz": 96.3}, "I3": {"Vzz_1e21_V_per_m2": 17.7, "asymmetry": 0.36, "Vzz_axis": "towards a neighbouring Ge", "isotope": "127I", "quadrupole_coupling_size_MHz": 294, "highest_NQR_line_MHz": 86.2}}}, "structure": {"cell": {"a": 18.594, "b": 4.376, "c": 8.818, "beta": 101.38}, "sites": [["Sr", "2a", 0, 0, 0], ["Ge", "4i", 0.3291, 0, 0.6581], ["I", "4i", 0.1667, 0, 0.5779], ["I", "4i", 0.1786, 0, 0.108], ["I", "4i", 0.4969, 0, 0.7298]], "relaxed_in": "r²SCAN+rVV10", "starting_structure": "a calculated one from the Alexandria database"}, "ground_state": {"method": "r²SCAN+rVV10", "program": "dft", "energy_above_hull_meV_per_atom": 23, "magnetic_order": "none"}, "notes_on_the_results": {"notes": ["By Löwdin's projections, I1's p orbital along the axis of Vzz holds 1.73 electrons, and the two across it 1.69 each on average; I2's p orbital along the axis of Vzz holds 1.84 electrons, and the two across it 1.68 each on average; I3's p orbital along the axis of Vzz holds 1.67 electrons, and the two across it 1.81 each on average. These counts move charge from anions to cations, so they compare only between sites with like neighbours, and to about 0.03 electron. In our tests an imbalance of under 0.2 electron followed the gradient poorly."]}, "run_times": {"this_property": ["r²SCAN+rVV10 single point with electric field gradients (9 atoms, 120 k-points): 18 s on 16 vCPUs (Intel Xeon).", "r²SCAN+rVV10 single point (9 atoms, 120 k-points): 7 s on 16 vCPUs (AMD EPYC).", "Together these used 6.7 vCPU-minutes."]}}